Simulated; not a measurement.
{"formula": "LiGdPdSn", "space_group": "F-43m", "property": "refractive index and optical absorption", "method": {"name": "r²SCAN by independent particles, moved to HSE06's gap, without excitons, local fields, phonons or spin–orbit coupling", "program": "dft", "known_error": "We have no test on magnets, and in our tests on 54 other crystals with direct gaps over 1.2 eV, it missed the refractive index measured below the gap by 3% on average."}, "notes": ["In a magnet one shift for all transitions is crude, and those within an ion's own shell, which colour many such crystals, are missing. Its magnetic order, with its orbitals, has less symmetry than the given structure, and so adds to any difference between polarisations. Domains, or warmth, would average that part out. r²SCAN misplaces the f levels of Gd, so the transitions from or to them are unreliable.", "The onsets share the error of HSE06's gap. In our tests on nine compounds of Pd, Pt or Ir without moments, none an oxide, fluoride or chloride, HSE06 missed the measured gap by 0.3 eV on average, either way.", "The remaining notes are on the crystal's structure and ground state.", "In an intermetallic compound, boride, carbide or silicide of a transition metal, the gap in r²SCAN can be too wide as well as too narrow.", "r²SCAN can choose the wrong magnetic order, or give one to a crystal that really has none."], "caution": "Some of these results are doubtful; see the notes after them.", "values": {"refractive_index_at_long_wavelengths": 4.49, "electronic_permittivity": 20.2, "refractive_index_at_589_nm": 3.97, "abbe_number": null, "onset_of_direct_absorption_at_1_per_μm_eV": 1.07, "onset_above_band_gap_eV": 0.62, "onset_of_direct_absorption_at_10_per_μm_eV": 1.1, "direct_absorption_at_589_nm_per_μm": 56, "efficiency_of_an_ideal_solar_cell_0.5_μm_thick_by_direct_absorption_percent": 7.8}, "structure": {"cell": {"a": 6.755}, "sites": [["Li", "4a", 0, 0, 0], ["Gd", "4c", 0.25, 0.25, 0.25], ["Pd", "4b", 0.5, 0.5, 0.5], ["Sn", "4d", 0.75, 0.75, 0.75]], "relaxed_in": "r²SCAN", "starting_structure": "a calculated one from the Open Quantum Materials Database"}, "ground_state": {"method": "r²SCAN", "program": "dft", "energy_above_hull_meV_per_atom": 0, "magnetic_order": "antiferromagnetic"}, "notes_on_the_results": {"notes": ["Every transition is moved up by 0.20 eV, which makes the least direct gap 1.07 eV, as in HSE06. The band gap in HSE06 is 0.45 eV, and without phonons nothing is absorbed between the two.", "The transition across r²SCAN's least direct gap is allowed: its Kane energy 2|p|²/m is 2.09 eV, as a mean over polarisations.", "Up to 8 eV, the mean ε₂, smoothed by 0.1 eV, has peaks of 22 at 2.0 eV and 19 at 4.2 eV.", "Light of 589 nm lies above the direct gap, so the index there is the real part of a complex one, which we haven't tested and which can change fast with the wavelength. The mean index doesn't rise from 656 nm to 486, where it is 4.81 and 3.52, so it has no Abbe number.", "Sunlight (AM1.5G) offers 66.8 mA/cm² above the band gap of 0.45 eV, of which a film 500 nm thick on a mirror, with no reflection at its front, absorbs 44.7 by direct transitions. With only the radiative loss of a perfect absorber with that gap, a film's efficiency would be 7.8%. With so indirect a gap a real film also absorbs with a phonon's help, as silicon does, and could be far more efficient.", "The order of its spins splits polarisations that the given structure makes alike, so the spread of the onsets is unsure, and the birefringence may owe something to that order."]}, "run_times": {"this_property": ["HSE06 single point with band energies, 2 runs (8 atoms, 49 k-points, spin-polarised): 27 s (bands at 1 k-point) and 80 s (bands at 9 k-points) on 16 vCPUs (Intel Xeon).", "PBEsol+U single point (8 atoms, 25 k-points, spin-polarised): 10 s on 4 vCPUs (Intel Xeon).", "HSE06 single point (8 atoms, 49 k-points, spin-polarised): 23 s on 16 vCPUs (Intel Xeon).", "r²SCAN single point with independent-particle optics (8 atoms, 1,372 k-points, 118 bands, k·p interpolation between the k-points, spin-polarised): 1.9 min on 16 vCPUs (Intel Xeon).", "r²SCAN single point with independent-particle optics (8 atoms, 1,372 k-points, 1 k-point for the optics, 46 empty bands, spin-polarised): 2.3 min on 16 vCPUs (Intel Xeon).", "Together these used 1.7 vCPU-hours."]}}